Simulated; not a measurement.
{"formula": "La3MnGa5O14", "space_group": "P321", "property": "phonon spectrum", "method": {"name": "harmonic phonons by finite displacements in r²SCAN+U", "program": "The DFT code for the forces and phonopy 4.13 for the interpolation, with our own scripts for the force constants and sums", "known_error": "In our tests of r²SCAN on magnetic insulators, mostly with a U, the highest optical frequency at Γ, without any longitudinal shift, was typically 1% from the measured one and at worst 35% (17 crystals), and the entropy, which lacks the spins' part, up to 22% too low (4)."}, "notes": ["The force constants are from frozen waves at 4 distinct wavevectors, on a superlattice that is at least 10 Å across.", "The LO–TO splitting is from Born charges and ε∞ found by perturbation theory with PBEsol+U, on the crystal as relaxed in PBEsol+U, with a U of 3.9 eV on Mn, so the longitudinal modes and the highest frequency are less sure than the rest.", "The sums over the modes are given whether or not the crystal survives to each temperature, and leave out anharmonicity, thermal expansion and the spins' part.", "An instability between the calculated wavevectors could be missed, as could a weak one to a uniform strain.", "The Debye temperature is that of a Debye spectrum with the same mean frequency, and can lie far from the usual one, which rests on the sound waves.", "The dispersion's lines are in the reciprocal axes of the conventional cell, and run from Γ up to the wave that doubles the primitive cell. A point with * is interpolated, which is least sure for the lowest branches, and can make a real mode imaginary. At ζ = 0 the longitudinal modes have their shift for that direction.", "The remaining notes are on the crystal's structure and ground state.", "In our tests on oxides, the gap in r²SCAN with a U missed measured ones by 0.5 eV on average, and was about as often too wide as too narrow.", "r²SCAN+U can choose the wrong magnetic order, or give one to a crystal that really has none."], "caution": "Some of these results are doubtful; see the notes after them.", "values": {"has_imaginary_modes": null, "highest_frequency_cm-1": 770, "optical_frequencies_at_gamma_cm-1": [21, 94, 94, 103, 103, 109, 110, 110, 119, 120, 120, 147, 162, 162, 176, 177, 177, 180, 200, 202, 202, 209, 234, 234, 235, 240, 240, 264, 271, 271, 298, 298, 304, 304, 332, 332, 334, 359, 359, 399, 428, 428, 461, 466, 466, 485, 485, 499, 500, 545, 545, 585, 618, 618, 619, 654, 654, 667, 672, 701, 706, 706, 732, 732, 753, 770], "frequencies_at_zone_boundary_cm-1": {"M": [53, 56, 59, 69, 75, 76, 83, 100, 105, 116, 119, 128, 137, 141, 148, 149, 165, 165, 174, 178, 182, 189, 194, 214, 222, 227, 230, 238, 247, 247, 262, 268, 279, 298, 303, 303, 316, 318, 334, 344, 361, 396, 398, 434, 435, 458, 470, 474, 493, 494, 498, 506, 548, 560, 584, 614, 620, 635, 665, 669, 671, 694, 699, 704, 715, 722, 749, 762, 764], "A": [67, 67, 88, 88, 93, 93, 96, 104, 106, 106, 117, 125, 125, 131, 144, 144, 177, 177, 180, 191, 196, 199, 199, 211, 211, 219, 219, 239, 239, 245, 251, 251, 260, 274, 297, 297, 306, 306, 326, 326, 373, 373, 402, 450, 450, 463, 468, 468, 501, 501, 507, 507, 523, 528, 577, 626, 626, 649, 656, 656, 685, 685, 688, 701, 732, 732, 734, 763, 767], "L": [69, 72, 85, 91, 92, 96, 97, 100, 106, 110, 112, 122, 134, 144, 147, 158, 160, 183, 188, 189, 190, 195, 201, 205, 210, 216, 216, 232, 239, 249, 254, 263, 268, 270, 288, 300, 310, 319, 320, 333, 370, 372, 402, 448, 449, 455, 461, 463, 487, 494, 505, 516, 536, 560, 564, 624, 627, 641, 654, 662, 673, 686, 687, 716, 732, 734, 736, 758, 758]}, "dispersion_cm-1": {"(ζ, 0, 0)": {"ζ = 0": [0, 0, 0, 21, 94, 96, 103, 107, 109, 110, 111, 119, 120, 127, 147, 162, 172, 176, 177, 180, 188, 200, 202, 202, 209, 234, 235, 240, 240, 252, 264, 271, 279, 298, 304, 305, 317, 332, 334, 343, 359, 389, 399, 428, 439, 461, 466, 470, 485, 499, 500, 503, 545, 561, 585, 618, 619, 636, 654, 667, 672, 693, 701, 706, 709, 732, 741, 753, 770], "ζ = 1/4*": [31, 35, 36, 64, 85, 88, 91, 99, 103, 111, 114, 128, 129, 135, 147, 160, 167, 173, 175, 180, 184, 192, 196, 207, 219, 230, 234, 238, 243, 256, 260, 268, 279, 299, 301, 304, 314, 327, 333, 346, 359, 393, 398, 430, 438, 459, 468, 472, 488, 498, 499, 504, 547, 561, 585, 615, 621, 635, 660, 668, 672, 695, 698, 705, 713, 727, 745, 757, 768], "ζ = 1/2": [53, 56, 59, 69, 75, 76, 83, 100, 105, 116, 119, 128, 137, 141, 148, 149, 165, 165, 174, 178, 182, 189, 194, 214, 222, 227, 230, 238, 247, 247, 262, 268, 279, 298, 303, 303, 316, 318, 334, 344, 361, 396, 398, 434, 435, 458, 470, 474, 493, 494, 498, 506, 548, 560, 584, 614, 620, 635, 665, 669, 671, 694, 699, 704, 715, 722, 749, 762, 764]}, "(ζ, ζ, 0)": {"ζ = 0": [0, 0, 0, 21, 94, 96, 103, 107, 109, 110, 111, 119, 120, 127, 147, 162, 172, 176, 177, 180, 188, 200, 202, 202, 209, 234, 235, 240, 240, 252, 264, 271, 279, 298, 304, 305, 317, 332, 334, 343, 359, 389, 399, 428, 439, 461, 466, 470, 485, 499, 500, 503, 545, 561, 585, 618, 619, 636, 654, 667, 672, 693, 701, 706, 709, 732, 741, 753, 770], "ζ = 1/3*": [41, 41, 65, 75, 75, 75, 100, 103, 103, 119, 128, 128, 131, 139, 139, 148, 167, 167, 169, 182, 182, 189, 200, 200, 226, 226, 238, 242, 242, 243, 268, 268, 269, 300, 300, 304, 322, 325, 325, 351, 351, 397, 400, 433, 433, 458, 474, 474, 493, 496, 496, 505, 555, 555, 585, 614, 626, 626, 670, 670, 672, 693, 699, 699, 719, 719, 751, 763, 763], "ζ = 1/2": [53, 56, 59, 69, 75, 76, 83, 100, 105, 116, 119, 128, 137, 141, 148, 149, 165, 165, 174, 178, 182, 189, 194, 214, 222, 227, 230, 238, 247, 247, 262, 268, 279, 298, 303, 303, 316, 318, 334, 344, 361, 396, 398, 434, 435, 458, 470, 474, 493, 494, 498, 506, 548, 560, 584, 614, 620, 635, 665, 669, 671, 694, 699, 704, 715, 722, 749, 762, 764]}, "(0, 0, ζ)": {"ζ = 0": [0, 0, 0, 69, 94, 94, 103, 103, 110, 110, 117, 119, 120, 120, 149, 162, 162, 176, 177, 177, 188, 202, 202, 206, 209, 234, 234, 235, 240, 240, 271, 271, 271, 298, 298, 305, 305, 332, 332, 334, 359, 359, 409, 428, 428, 466, 466, 480, 485, 485, 500, 538, 545, 545, 585, 618, 618, 650, 654, 654, 672, 701, 706, 706, 727, 732, 732, 757, 770], "ζ = 1/4*": [46, 46, 75, 83, 96, 98, 99, 104, 108, 115, 118, 119, 122, 131, 149, 152, 161, 162, 176, 184, 187, 194, 200, 210, 223, 226, 228, 231, 239, 239, 267, 268, 270, 282, 292, 293, 305, 313, 341, 343, 354, 366, 406, 433, 437, 466, 467, 477, 489, 494, 518, 520, 530, 535, 582, 616, 630, 648, 654, 656, 679, 687, 702, 703, 728, 732, 737, 761, 768], "ζ = 1/2": [67, 67, 88, 88, 93, 93, 96, 104, 106, 106, 117, 125, 125, 131, 144, 144, 177, 177, 180, 191, 196, 199, 199, 211, 211, 219, 219, 239, 239, 245, 251, 251, 260, 274, 297, 297, 306, 306, 326, 326, 373, 373, 402, 450, 450, 463, 468, 468, 501, 501, 507, 507, 523, 528, 577, 626, 626, 649, 656, 656, 685, 685, 688, 701, 732, 732, 734, 763, 767]}}, "density_of_states": {"bin_width_cm-1": 40, "percent_of_modes": [0, 4, 11, 7, 10, 8, 8, 6, 4, 2, 3, 5, 6, 2, 2, 4, 4, 5, 5, 2]}, "mean_frequency_cm-1": 352, "mean_frequency_by_element_cm-1": {"La": 126, "Mn": 334, "Ga": 251, "O": 438}, "debye_temperature_of_the_mean_frequency_K": 675, "widest_gap_cm-1": 29, "branch_groups": [{"branches": 43, "range_cm-1": [0, 409], "kinetic_energy_percent": {"O": 44, "Ga": 29, "La": 21}}, {"branches": 12, "range_cm-1": [428, 585], "kinetic_energy_percent": {"O": 85}}, {"branches": 14, "range_cm-1": [614, 770], "kinetic_energy_percent": {"O": 91}}], "zero_point_energy_meV_per_atom": 65.5, "vibrational_free_energy_meV_per_atom": {"50 K": 65, "100 K": 63, "200 K": 53, "298 K": 35, "600 K": -56, "1000 K": -232}, "vibrational_entropy_J_per_K_mol_atoms": {"50 K": 1.7, "100 K": 5.8, "200 K": 14.0, "298 K": 21.0, "600 K": 35.9, "1000 K": 48.0}, "isochoric_heat_capacity_J_per_K_mol_atoms": {"50 K": 3.5, "100 K": 8.7, "200 K": 15.4, "298 K": 19.1, "600 K": 23.1, "1000 K": 24.2}, "isochoric_specific_heat_at_298_K_J_per_g_K": 0.421, "mean_on_site_force_constant_N_per_m": {"La": 167, "Mn": 434, "Ga": 373, "O": 222}, "rms_displacement_along_one_axis_at_298_K_Å": null, "rms_displacement_along_one_axis_at_0_K_Å": null, "rms_displacement_by_axis_at_298_K_Å": null}, "structure": {"cell": {"a": 8.22, "c": 5.08}, "sites": [["La", "3e", 0.4203, 0, 0], ["Mn", "1a", 0, 0, 0], ["Ga", "2d", "1/3", "2/3", 0.4688], ["Ga", "3f", 0.7631, 0, 0.5], ["O", "2d", "1/3", "2/3", 0.8233], ["O", "6g", 0.0773, 0.2122, 0.7702], ["O", "6g", 0.1487, 0.6942, 0.3055]], "relaxed_in": "r²SCAN+U (U = 1.7 eV on Mn)", "starting_structure": "a guess, made by putting other elements into another crystal's structure, and relaxing or resizing it with learned potentials"}, "ground_state": {"method": "r²SCAN+U", "program": "dft", "energy_above_hull_meV_per_atom": 0, "magnetic_order": "antiferromagnetic"}, "notes_on_the_results": {"notes": ["The optical frequencies at Γ are without the shift of the longitudinal modes, which takes none above the highest.", "The zone's boundary is listed only where a wave doubles the cell. The softest mode there has 43% of its kinetic energy on La, 30% on Ga and 21% on O.", "A mode at Γ or on the zone's boundary is too soft, beside the calculation's noise, to be sure of its frequency or that it's real, so the displacements are unsettled and may be far off, and the sums at 50 to 200 K are less sure than the rest.", "The forces are those of its calculated antiferromagnetic order at 0 K."]}, "run_times": {"this_property": ["r²SCAN+U single point, 111 runs (spin-polarised): from 22 s to 1.7 min (both of those: 46 atoms, 36 k-points) on 16 vCPUs (AMD EPYC), summing to 1.9 h.", "PBEsol+U single point (46 atoms, 18 k-points, spin-polarised): 29 s on 4 vCPUs (AMD EPYC).", "PBEsol+U single point (46 atoms, 100 k-points, spin-polarised): 25 s on 16 vCPUs (AMD EPYC).", "PBEsol+U relaxation (46 atoms, 18 k-points, spin-polarised, 6 steps): 17 s on 16 vCPUs (AMD EPYC).", "PBEsol+U single point with band energies, 2 runs (46 atoms, 100 k-points, spin-polarised): 60 s (bands at 38 k-points) and 83 s (bands at 35 k-points) on 16 vCPUs (AMD EPYC).", "PBEsol+U DFPT permittivity and Born charges with their ground state (46 atoms, 36 k-points, further k-points of its own for the field's response, spin-polarised): 82 s on 16 vCPUs (AMD EPYC).", "phonopy, phonon spectrum and thermal properties from given force constants (23 atoms): 7 s on 4 vCPUs (AMD EPYC).", "phonopy, phonon density of states from given force constants (23 atoms): 4 s on 4 vCPUs (AMD EPYC).", "phonopy, phonon dispersion from given force constants (23 atoms): 2 s on 4 vCPUs (AMD EPYC).", "Together these used 31 vCPU-hours."]}}